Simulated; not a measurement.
{"material": "amorphous C₅₁H₄₉ at 1.536 g/cm³", "family": "covalent amorphous films", "design": {"base": "C", "second": "H", "second_percent": 49, "third": null, "third_percent": 0, "fourth": null, "fourth_percent": 0, "packing": 68}, "nominal_atomic_percent": {"C": 51.0, "H": 49.0}, "method": "One cell of this glass, which learned potentials quenched from the melt and DFT then relaxed. One cell's values scatter about the glass's. Springs hindered gas molecules from forming while it was hot, and where there is Si they also hinder any O from bonding to C or H. The density is an input. So fast a quench leaves far more dangling bonds than a real film has, and the composition may really crystallise or unmix. VASP then calculated the cells in r²SCAN+rVV10 at one k-point, without spin. A learned potential proposes how the ions follow a strain or a field, and directions in which it slides are pinned. That can leave one cell's modulus a fifth too high. The moduli are Voigt's averages, an upper bound. Neighbours are counted within 0.4 Å of the sum of their covalent radii but not across four-membered rings, and their means are over the atoms other than hydrogen. The mean bond length averages each kind of bond's median, and leaves out bonds to hydrogen. The formation energy is from the elements' crystals and molecules, with no correction. The electrons' responses are plain r²SCAN's. The spectrum is of independent electrons on a finer mesh, with the empty bands raised by HSE06's shift. The index is at 633 nm, from ε∞ in a finite field, with that spectrum's dispersion.", "check_against_measurements": {"summary": "Against measurements on deposited films, at their measured densities, this method's mean error, and its root-mean-square error in a change, were: Young's modulus 15% high and 31% (9 cases, and 4 with no value); index 31% high and 76% (10 cases, and 7 with no value); dielectric constant κ 4% low and 23% (13 cases, and 1 with no value). Over amorphous materials of all sorts, they were 1% high and 2% for 50 bond lengths, and 1% high and 13% for 53 coordination numbers. The index did no better than predicting no change. No formation energy or thermal conductivity was compared.", "properties": {"Young's modulus": {"bar": "missed, with an error in a change of 31%, against a bar of 22% and 143% for predicting no change", "least_change_taken_as_resolved": "37%"}, "dielectric constant κ": {"bar": "missed, with an error in a change of 23%, against a bar of 15% and 40% for predicting no change", "least_change_taken_as_resolved": "27%"}, "mean bond length": {"bar": "missed, with an error in a change of 2.7% among films, against a bar of 2% and 22% for predicting no change", "least_change_taken_as_resolved": "4%"}, "mean coordination number": {"bar": "missed, with an error in a change of 13% (15% among films), against a bar of 10% and 69% for predicting no change", "least_change_taken_as_resolved": "17%"}}, "failed": {"refractive index": "an error in a change of 76%, against a bar of 3.5% and 18% for predicting no change"}}, "atoms_in_the_cell": {"C": 77, "H": 74}, "density_g_per_cm3": 1.536, "youngs_modulus_gpa": 60.568, "mean_coordination": 3.325, "mean_bond_length_angstrom": 1.435, "formation_energy_ev_per_atom": 0.048, "pressure_gpa": 3.647, "bulk_modulus_gpa": 52.434, "shear_modulus_gpa": 23.162, "hse06_gap_between_levels_at_gamma_ev": 0.643, "failures": ["It gave no response to a field. Its ε∞ was very uneven or far too large, as a level in the gap can make it, and is left out."], "structure_from_the_learned_potential": {"cubic_cell_side_angstrom": 10.261, "positions_angstrom": {"C": [[4.392, 2.296, 2.0], [9.602, 7.62, 6.183], [1.412, 2.152, 7.412], [6.054, 8.056, 10.221], [3.803, 2.027, 6.761], [8.142, 4.285, 3.523], [8.779, 2.28, 0.185], [8.877, 3.35, 4.245], [0.669, 0.327, 0.291], [1.601, 5.79, 2.612], [0.202, 5.734, 7.467], [2.392, 2.124, 6.311], [3.216, 2.298, 2.722], [8.535, 4.878, 2.355], [0.904, 4.548, 6.798], [4.794, 2.655, 0.562], [4.649, 5.227, 1.77], [8.856, 4.231, 8.484], [0.571, 1.258, 9.517], [7.967, 5.988, 7.098], [9.956, 3.332, 8.614], [3.255, 6.219, 10.234], [1.898, 9.046, 9.058], [6.692, 5.614, 7.538], [4.236, 5.089, 5.163], [3.865, 8.614, 4.314], [8.226, 7.047, 6.078], [9.881, 2.322, 9.561], [2.678, 6.435, 9.003], [2.424, 7.778, 8.397], [5.516, 1.742, 2.597], [1.687, 9.46, 0.208], [1.563, 9.295, 6.803], [8.859, 7.118, 1.373], [7.536, 2.983, 10.137], [4.362, 0.816, 6.027], [3.9, 5.099, 0.513], [9.039, 5.329, 7.644], [1.274, 1.074, 8.292], [10.253, 2.983, 3.821], [6.613, 0.061, 3.889], [1.631, 9.947, 8.019], [1.702, 7.821, 6.989], [6.321, 9.001, 3.979], [3.863, 3.73, 10.208], [7.695, 9.778, 9.554], [6.516, 4.672, 8.533], [3.246, 1.863, 4.073], [3.893, 8.191, 8.025], [5.641, 0.331, 6.631], [8.849, 10.239, 7.444], [9.523, 6.812, 0.056], [10.015, 0.456, 1.355], [4.902, 8.413, 2.126], [8.924, 1.385, 1.262], [6.659, 1.914, 1.806], [7.966, 0.351, 8.348], [0.359, 7.085, 6.85], [0.693, 1.827, 4.537], [0.843, 6.211, 3.845], [7.602, 3.943, 9.055], [4.392, 1.212, 4.592], [0.708, 3.338, 7.646], [7.855, 6.032, 1.769], [4.967, 8.614, 3.554], [8.998, 9.815, 3.372], [4.564, 1.359, 10.013], [5.515, 1.04, 3.789], [2.108, 2.024, 4.995], [7.886, 0.386, 3.256], [6.398, 2.665, 0.664], [2.518, 8.809, 3.732], [7.864, 1.296, 2.177], [6.871, 8.571, 9.294], [8.272, 2.81, 5.469], [10.01, 9.833, 2.451], [5.939, 8.588, 1.286]], "H": [[10.209, 5.628, 4.029], [0.538, 9.11, 2.541], [9.021, 9.083, 4.163], [5.96, 9.626, 6.252], [2.429, 9.857, 3.427], [2.676, 5.62, 8.291], [2.627, 9.779, 0.694], [8.66, 9.452, 9.96], [3.827, 1.872, 7.829], [0.475, 4.404, 5.807], [1.357, 8.602, 0.797], [5.117, 1.414, 9.081], [7.202, 4.608, 3.96], [9.042, 0.528, 6.536], [3.967, 8.04, 1.736], [2.347, 8.211, 2.843], [6.799, 9.119, 1.672], [0.002, 2.824, 2.737], [2.289, 2.68, 2.31], [8.972, 2.758, 6.303], [10.253, 7.566, 10.033], [4.915, 0.489, 0.301], [7.304, 5.75, 0.862], [4.399, 2.913, 6.528], [4.416, 8.524, 8.905], [3.374, 4.593, 4.724], [9.449, 4.551, 1.875], [5.527, 4.494, 8.906], [3.309, 7.101, 0.589], [1.725, 8.597, 4.432], [5.517, 0.226, 7.703], [3.505, 1.225, 9.791], [1.282, 9.794, 5.893], [9.753, 8.583, 5.721], [3.863, 9.003, 7.313], [4.09, 5.174, 6.239], [7.494, 7.857, 6.154], [4.15, 4.712, 2.594], [6.441, 1.037, 6.446], [8.07, 6.623, 5.074], [0.511, 7.241, 3.779], [4.432, 7.352, 7.587], [5.479, 7.172, 9.979], [7.123, 8.286, 3.84], [8.777, 6.769, 9.529], [0.615, 3.873, 3.935], [2.385, 7.357, 6.262], [5.122, 4.485, 4.973], [7.93, 1.782, 5.297], [1.48, 6.143, 4.722], [2.564, 6.289, 2.585], [7.11, 6.414, 2.47], [4.817, 6.253, 2.077], [1.968, 4.724, 6.625], [8.344, 8.067, 1.298], [0.12, 1.531, 5.413], [7.404, 3.392, 5.78], [4.362, 6.08, 4.732], [1.821, 4.724, 2.604], [7.218, 0.107, 0.067], [3.983, 8.655, 5.383], [3.587, 0.057, 6.155], [3.921, 3.73, 9.114], [1.079, 6.022, 1.689], [9.588, 7.233, 2.168], [0.618, 5.786, 8.481], [5.614, 4.724, 1.68], [7.406, 1.268, 8.243], [6.948, 8.102, 8.323], [5.829, 6.118, 7.128], [9.424, 9.346, 7.616], [2.848, 3.32, 0.102], [10.03, 5.846, 0.074], [0.696, 0.968, 3.874]]}}, "structure_relaxed_by_dft": {"cubic_cell_side_angstrom": 10.261, "positions_angstrom": {"C": [[4.445, 2.249, 2.027], [9.564, 7.603, 6.243], [1.373, 2.088, 7.405], [6.015, 8.183, 10.216], [3.751, 1.883, 6.79], [8.167, 4.305, 3.24], [8.855, 2.278, 0.291], [8.915, 3.444, 4.036], [0.72, 0.288, 0.352], [1.505, 5.963, 2.555], [0.207, 5.686, 7.465], [2.347, 2.034, 6.302], [3.248, 2.255, 2.723], [8.529, 4.901, 2.053], [0.87, 4.495, 6.773], [4.872, 2.647, 0.61], [4.576, 5.194, 1.912], [8.883, 4.212, 8.548], [0.611, 1.227, 9.571], [7.961, 5.964, 7.171], [9.979, 3.302, 8.655], [3.25, 6.17, 0.019], [1.864, 8.971, 9.083], [6.7, 5.643, 7.693], [4.314, 5.032, 5.279], [3.89, 8.511, 4.377], [8.195, 7.01, 6.125], [9.932, 2.302, 9.632], [2.692, 6.37, 9.018], [2.368, 7.706, 8.427], [5.554, 1.688, 2.644], [1.748, 9.42, 0.245], [1.548, 9.255, 6.824], [8.799, 7.212, 1.253], [7.616, 3.013, 0.007], [4.333, 0.714, 6.028], [3.915, 5.085, 0.581], [9.046, 5.301, 7.692], [1.274, 1.028, 8.327], [0.088, 3.114, 3.727], [6.626, 10.22, 3.908], [1.607, 9.894, 8.052], [1.664, 7.766, 7.009], [6.329, 8.892, 3.991], [3.92, 3.708, 10.252], [7.696, 9.891, 9.526], [6.56, 4.736, 8.729], [3.264, 1.828, 4.074], [3.84, 8.099, 8.012], [5.611, 0.23, 6.645], [8.801, 0.076, 7.389], [9.521, 7.002, 10.208], [10.08, 0.411, 1.425], [4.882, 8.411, 2.144], [8.992, 1.355, 1.354], [6.721, 1.891, 1.891], [7.947, 0.472, 8.314], [0.334, 7.04, 6.874], [0.7, 1.896, 4.436], [0.686, 6.275, 3.788], [7.65, 3.96, 9.176], [4.399, 1.142, 4.603], [0.687, 3.282, 7.641], [7.808, 6.08, 1.536], [4.968, 8.541, 3.579], [9.026, 9.722, 3.414], [4.674, 1.376, 10.009], [5.53, 0.952, 3.818], [2.104, 2.0, 4.971], [7.916, 0.31, 3.318], [6.466, 2.668, 0.769], [2.532, 8.771, 3.87], [7.924, 1.254, 2.264], [6.836, 8.699, 9.286], [8.26, 2.856, 5.212], [10.061, 9.771, 2.518], [5.899, 8.682, 1.295]], "H": [[10.036, 5.689, 3.866], [0.593, 9.049, 2.603], [9.029, 8.951, 4.173], [5.923, 9.509, 6.294], [2.352, 9.854, 3.893], [2.864, 5.603, 8.263], [2.716, 9.764, 0.661], [8.672, 9.533, 9.884], [3.73, 1.669, 7.85], [0.403, 4.347, 5.797], [1.455, 8.576, 0.88], [5.212, 1.497, 9.07], [7.187, 4.579, 3.636], [8.991, 0.615, 6.469], [3.983, 7.96, 1.753], [2.43, 8.476, 2.828], [6.734, 9.255, 1.676], [0.208, 3.03, 2.641], [2.333, 2.652, 2.292], [8.887, 2.824, 6.108], [10.248, 7.786, 9.988], [5.052, 0.49, 0.257], [7.264, 5.866, 0.602], [4.356, 2.79, 6.643], [4.4, 8.453, 8.863], [3.404, 4.641, 4.822], [9.465, 4.628, 1.571], [5.604, 4.648, 9.213], [3.199, 7.048, 0.651], [1.754, 8.299, 4.455], [5.501, 0.165, 7.726], [3.61, 1.227, 9.799], [1.323, 9.748, 5.892], [9.706, 8.586, 5.817], [3.719, 8.915, 7.299], [4.201, 5.04, 6.364], [7.444, 7.809, 6.184], [3.987, 4.711, 2.697], [6.425, 0.917, 6.417], [8.05, 6.562, 5.126], [0.361, 7.312, 3.803], [4.365, 7.277, 7.525], [5.441, 7.293, 9.978], [7.12, 8.186, 3.753], [8.8, 6.991, 9.39], [0.683, 3.991, 3.995], [2.358, 7.306, 6.286], [5.147, 4.377, 5.015], [8.041, 1.791, 4.963], [1.276, 6.115, 4.692], [2.489, 6.419, 2.637], [7.058, 6.396, 2.267], [4.759, 6.219, 2.218], [1.935, 4.661, 6.579], [8.266, 8.158, 1.233], [0.066, 1.6, 5.274], [7.311, 3.345, 5.448], [4.507, 6.043, 4.916], [1.678, 4.892, 2.422], [7.263, 0.226, 0.061], [4.048, 8.475, 5.446], [3.56, 10.206, 6.106], [4.012, 3.721, 9.157], [1.041, 6.325, 1.638], [9.496, 7.287, 2.084], [0.684, 5.722, 8.463], [5.537, 4.667, 1.902], [7.392, 1.399, 8.218], [6.908, 8.226, 8.312], [5.832, 6.179, 7.33], [9.365, 9.433, 7.558], [2.916, 3.269, 0.142], [10.047, 6.044, 10.196], [0.679, 1.057, 3.741]]}}, "run_times": ["melt and quenches on learned NEPs in LAMMPS, and an anneal on PET-MAD-S 1.6, 6 runs (151 atoms): 5,554 to 8,359 s each on 4 vCPUs (AMD EPYC, Intel Xeon).", "r²SCAN+rVV10 relaxation in VASP, 5 runs (151 atoms): 821 to 4,385 s each on 16 vCPUs (AMD EPYC, Intel Xeon).", "r²SCAN response to a field in VASP, with no result, 3 runs: 93 to 496 s each on 16 vCPUs (AMD EPYC, Intel Xeon).", "r²SCAN+rVV10 elastic constants in VASP, 5 runs (151 atoms): 1,121 to 4,641 s each on 16 vCPUs (AMD EPYC, Intel Xeon).", "HSE06 levels in VASP, 4 runs (151 atoms): 91 to 674 s each on 16 vCPUs (AMD EPYC, Intel Xeon).", "r²SCAN optical spectrum in VASP, 4 runs (151 atoms): 433 to 2,294 s each on 16 vCPUs (AMD EPYC, Intel Xeon).", "r²SCAN response to a field in VASP (151 atoms): 1,604 s on 16 vCPUs (AMD EPYC).", "r²SCAN+rVV10 force constants in VASP (151 atoms): 786 s on 16 vCPUs (AMD EPYC)."]}